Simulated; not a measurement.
{"series": "Responses to fields and strains: Hf0.5Zr0.5O2 with 2 Y on cation sites, 2 X on cation sites and 2 anion vacancies, in a cell of 32 formula units, stress-free", "what_changes": "the element X", "about": "These values are gathered from the members' own records, and the series may have further members that aren't given here. A pair of members is compared in the methods that have both. The methods disagree on it if two put it in opposite orders, each by more than any stated margin, and it's otherwise too close to tell if one is within that margin. Signs are counted likewise. A percentage is null where the mean size is within the margin. Agreement between methods doesn't show that they're right.", "quantities": [{"quantity": "the polar phase's mean static permittivity", "methods_and_checks": ["DFT, for one domain at 0 K, from structures that the learned potential PET-MAD proposed. Each functional has its own relaxations. Against measurements, the static permittivity of stress-free cells in r²SCAN+rVV10 had errors of −31 to +145% (8 values) in HfO2 and its alloys and −11 to +27% (6 values) in ZrO2 and its alloys."], "members": [{"member": "Gd", "r²SCAN+rVV10": 24.0, "r²SCAN": 24.4, "PBEsol": 25.7, "LDA": 24.8, "HSE06": 23.8}, {"member": "Ga", "note": "Its own record lists a doubt. In HSE06 the polar cell would deform if it were wholly free, so its permittivity is only that of a held cell.", "r²SCAN+rVV10": 23.8, "r²SCAN": 24.4, "PBEsol": 24.7, "LDA": 26.1}, {"member": "Sc", "note": "In every method the polar cell lies 33 to 42% of the way from the pure phase to the tetragonal phase, so its piezoelectric constants can be far from an undistorted one's.", "r²SCAN+rVV10": 36.6, "r²SCAN": 36.6, "PBEsol": 39.4, "HSE06": 33.7}]}, {"quantity": "the polar phase's e33, in C/m²", "methods_and_checks": ["DFT, for one domain at 0 K, from structures that the learned potential PET-MAD proposed. Each functional has its own relaxations. Signs are for an axis along the polarisation, as counted from the fluorite structure. This quantity wasn't checked against measurements in HfO2 or ZrO2."], "members": [{"member": "Gd", "r²SCAN": -0.65, "PBEsol": -0.66, "LDA": -0.87, "HSE06": -0.57}, {"member": "Ga", "note": "Its own record lists a doubt. In HSE06 the polar cell would deform if it were wholly free.", "r²SCAN": -0.94, "PBEsol": -1.03, "LDA": -0.88}, {"member": "Sc", "note": "In every method the polar cell lies 33 to 42% of the way from the pure phase to the tetragonal phase, so its piezoelectric constants can be far from an undistorted one's.", "r²SCAN": 2.11, "PBEsol": 1.09, "HSE06": 1.82}]}, {"quantity": "the polar phase's d33 with its plane clamped, in pm/V", "methods_and_checks": ["DFT, for one domain at 0 K, from structures that the learned potential PET-MAD proposed. Each functional has its own relaxations. Signs are for an axis along the polarisation, as counted from the fluorite structure. This quantity wasn't checked against measurements in HfO2 or ZrO2."], "members": [{"member": "Gd", "r²SCAN": -1.6, "PBEsol": -1.59, "LDA": -2.12, "HSE06": -1.35}, {"member": "Ga", "note": "Its own record lists a doubt. In HSE06 the polar cell would deform if it were wholly free.", "r²SCAN": -2.25, "PBEsol": -2.67, "LDA": -1.4}, {"member": "Sc", "note": "In every method the polar cell lies 33 to 42% of the way from the pure phase to the tetragonal phase, so its piezoelectric constants can be far from an undistorted one's.", "r²SCAN": 6.43, "PBEsol": 2.25, "HSE06": 5.04}]}, {"quantity": "the tetragonal phase's mean static permittivity", "methods_and_checks": ["DFT, for one domain at 0 K, from structures that the learned potential PET-MAD proposed. Each functional has its own relaxations. Against measurements, the static permittivity of stress-free cells in r²SCAN+rVV10 had errors of −31 to +145% (8 values) in HfO2 and its alloys and −11 to +27% (6 values) in ZrO2 and its alloys."], "members": [{"member": "Gd", "note": "In r²SCAN+rVV10 it's nearer to the cubic phase than to the tetragonal one. In every method the tetragonal cell has distorted with the cell's own period, and only 62% of the Hf and Zr that could have eight bonds keep them. That can halve its permittivity.", "r²SCAN+rVV10": 29.3, "r²SCAN": 31.5, "PBEsol": 31.6, "LDA": 28.0, "HSE06": 29.5}, {"member": "Ga", "note": "In r²SCAN+rVV10, r²SCAN, PBEsol and HSE06 the tetragonal cell has distorted with the cell's own period, and only 57 to 71% of the Hf and Zr that could have eight bonds keep them. That can halve its permittivity. In r²SCAN+rVV10 the tetragonal cell would deform if it were wholly free, so its permittivity is only that of a held cell. The other methods weren't tested for that.", "PBEsol": 43.7, "LDA": 31.8, "HSE06": 31.9}, {"member": "Sc", "note": "In r²SCAN+rVV10, r²SCAN, PBEsol and HSE06 the tetragonal cell has distorted with the cell's own period, and only 71 to 76% of the Hf and Zr that could have eight bonds keep them. That can halve its permittivity.", "r²SCAN+rVV10": 33.4, "r²SCAN": 35.5, "PBEsol": 35.4, "LDA": 31.9, "HSE06": 33.5}]}, {"quantity": "the monoclinic phase's mean static permittivity", "methods_and_checks": ["DFT, for one domain at 0 K, from structures that the learned potential PET-MAD proposed. Each functional has its own relaxations. Against measurements, the static permittivity of stress-free cells in r²SCAN+rVV10 had errors of −31 to +145% (8 values) in HfO2 and its alloys and −11 to +27% (6 values) in ZrO2 and its alloys."], "members": [{"member": "Gd", "r²SCAN+rVV10": 18.2, "r²SCAN": 18.7, "PBEsol": 19.2, "LDA": 18.1, "HSE06": 18.0}, {"member": "Ga", "r²SCAN+rVV10": 19.0, "r²SCAN": 19.1, "PBEsol": 19.6, "LDA": 18.7, "HSE06": 18.1}, {"member": "Sc", "r²SCAN+rVV10": 17.8, "r²SCAN": 18.3, "PBEsol": 18.8, "LDA": 17.7, "HSE06": 17.6}], "agreement": {"margin": 0.2, "all methods": {"on_each_member's_sign": {"agree": 3, "disagree": 0}, "on_each_pair's_order": {"agree": 2, "disagree": 0, "too_close_to_tell": 1}}, "r²SCAN against r²SCAN+rVV10": {"on_each_member's_sign": {"agree": 3, "disagree": 0}, "on_each_pair's_order": {"agree": 3, "disagree": 0}, "mean_difference": 0.367, "mean_absolute_difference_as_percent_of_the_mean_size": 2.0, "mean_absolute_difference_in_changes_between_members_as_percent_of_their_mean_size": 33.3}, "PBEsol against r²SCAN+rVV10": {"on_each_member's_sign": {"agree": 3, "disagree": 0}, "on_each_pair's_order": {"agree": 3, "disagree": 0}, "mean_difference": 0.867, "mean_absolute_difference_as_percent_of_the_mean_size": 4.7, "mean_absolute_difference_in_changes_between_members_as_percent_of_their_mean_size": 33.3}, "LDA against r²SCAN+rVV10": {"on_each_member's_sign": {"agree": 3, "disagree": 0}, "on_each_pair's_order": {"agree": 3, "disagree": 0}, "mean_difference": -0.167, "mean_absolute_difference_as_percent_of_the_mean_size": 0.9, "mean_absolute_difference_in_changes_between_members_as_percent_of_their_mean_size": 16.7}, "HSE06 against r²SCAN+rVV10": {"on_each_member's_sign": {"agree": 3, "disagree": 0}, "on_each_pair's_order": {"agree": 2, "disagree": 0, "too_close_to_tell": 1}, "mean_difference": -0.433, "mean_absolute_difference_as_percent_of_the_mean_size": 2.4, "mean_absolute_difference_in_changes_between_members_as_percent_of_their_mean_size": 58.3}}}]}